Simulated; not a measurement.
{"formula": "K2MoCl6", "space_group": "C2/m", "property": "phonon spectrum", "method": {"name": "harmonic phonons by finite displacements in r²SCAN+U+rVV10", "program": "Our DFT code for the forces and phonopy 4.13 for the interpolation, with our own scripts for the force constants and sums", "known_error": "In our tests of r²SCAN, 11 of 136 crystals with a measured structure had an imaginary mode, and in 7 crystals whose lowest mode was at 20i to 73i cm⁻¹, VASP's lay within 9 cm⁻¹ of it."}, "notes": ["The force constants are from frozen waves at 8 distinct wavevectors, on a superlattice that is at least 13 Å across.", "Its magnetic state has less symmetry than its space group, as has any distortion that comes with it, which can split modes, and where it makes two kinds of one named point, the softer is listed.", "The LO–TO splitting is from Born charges and ε∞ found by perturbation theory in our DFT code with PBEsol+U, on the crystal as relaxed in PBEsol+U, with a U of 4.38 eV on Mo, so the longitudinal modes and the highest frequency are less sure than the rest.", "The optical frequencies at Γ are without the shift of the longitudinal modes.", "The zone's boundary is listed only where a wave doubles the cell.", "The dispersion's lines are in the reciprocal axes of the conventional cell, and run from Γ up to the wave that doubles the primitive cell. A point with * is interpolated, which is least sure for the lowest branches, and can make a real mode imaginary. At ζ = 0 the longitudinal modes have their shift for that direction. The moments make some equivalent directions unlike. Each line is only one of those, and its indices don't say which.", "A negative frequency is an imaginary one.", "Wavevectors q are in the reciprocal axes of the conventional cell.", "The remaining notes are on the crystal's structure and ground state.", "A real form can lie above another if it is made at high pressure or temperature. DFT can also misrank two forms, as r²SCAN puts rutile above anatase, and hcp Co above bcc.", "r²SCAN+U+rVV10 can choose the wrong magnetic order, or give one to a crystal that really has none.", "With a U, an order of the d orbitals can distort a crystal far more than it really does."], "caution": "Some of these results are doubtful; see the notes after them.", "values": {"has_imaginary_modes": null, "most_imaginary_frequency_cm-1": null, "most_imaginary_at": null, "highest_frequency_cm-1": null, "optical_frequencies_at_gamma_cm-1": null, "highest_longitudinal_frequency_at_gamma_cm-1": null, "frequencies_at_zone_boundary_cm-1": null, "dispersion_cm-1": null, "density_of_states": null, "mean_frequency_cm-1": null, "zero_point_energy_meV_per_atom": null, "vibrational_entropy_J_per_K_mol_atoms": null, "isochoric_heat_capacity_J_per_K_mol_atoms": null}, "structure": {"cell": {"a": 11.759, "b": 6.939, "c": 7.168, "beta": 126.97}, "sites": [["K", "4i", 0.2475, 0, 0.7406], ["Mo", "2a", 0, 0, 0], ["Cl", "4i", 0.2496, 0, 0.2985], ["Cl", "8j", 0.0284, 0.2428, 0.7917]], "relaxed_in": "r²SCAN+U+rVV10 (U = 2.7 eV on Mo)", "starting_structure": "a measured one from the Crystallography Open Database"}, "ground_state": {"method": "r²SCAN+U+rVV10", "program": "our DFT code", "energy_above_hull_meV_per_atom": 8, "magnetic_order": "antiferromagnetic"}, "notes_on_the_results": {"notes": ["There are imaginary modes at 8 of the 8 wavevectors that were calculated. The lowest calculated mode is 483i cm⁻¹ at q = (1, 0, 1/2). It has 98% of its kinetic energy on Cl. Cl moves furthest. So the crystal, as calculated, would distort at 0 K. But the noise in the force constants is put at 0.27 eV/Å², far above the usual. With a Hubbard U that can mean that the slightest shifts rearrange the electrons, so that the forces aren't proportional to them. The size of that frequency then means little.", "The sums over the modes don't count as values, since they need every mode to be real. With every imaginary mode, which is 6.0% of all, taken as a real one of the same size, the sums over the zone give a mean frequency of 154 cm⁻¹, a zero-point energy of 28.6 meV per atom, and at 298 K an entropy of 38.5 and a heat capacity of 23.5 J/(K·mol of atoms).", "With a Hubbard U, so large an imaginary mode, beside unusually noisy force constants, may mean that the electrons' calculated state is itself unstable, or nearly so, to an order of charges or orbitals that its cell or symmetry leaves out. It then doesn't show that the real crystal distorts. So none of its frequencies counts as a value.", "The forces are those of its calculated antiferromagnetic order at 0 K.", "Its d or f orbitals are ordered, and how its modes split depends on which of their states the search found.", "The remaining notes are on the crystal's structure and ground state.", "The crystal's relaxation began in space group Fm-3m with 9 atoms in the primitive cell, and didn't keep that symmetry.", "The crystal lies 8 meV per atom above another structure of this formula, one from our own calculations in space group I4/m.", "The gap in r²SCAN+U+rVV10 may be too narrow, but a U on Mo or W can also open a gap in a crystal that is really a metal."]}, "run_times": {"this_property": ["Our DFT code, r²SCAN+U+rVV10 single point, 136 runs (spin-polarised): from 33 s (18 atoms, 96 k-points) to 3.9 min (36 atoms, 48 k-points) on 16 vCPUs, summing to 4.1 h.", "Our DFT code, PBEsol+U single point, 4 runs (18 atoms, spin-polarised): from 7 s (12 k-points, light settings) to 19 s (24 k-points) on 4 vCPUs (AMD EPYC), summing to 55 s.", "Our DFT code, PBEsol+U search for the lowest filling of the orbitals, 2 runs (18 atoms, spin-polarised, light settings): 14 s (9 k-points) and 85 s (8 k-points) on 4 vCPUs (AMD EPYC).", "Our DFT code, PBEsol+U relaxation, 3 runs (18 atoms, spin-polarised): from 15 s (24 k-points, 3 steps) to 26 s (90 k-points, 2 steps) on 16 vCPUs (AMD EPYC), summing to 67 s.", "Our DFT code, PBEsol+U single point with band energies, 2 runs (18 atoms, 90 k-points, spin-polarised): 27 s (bands at 45 k-points) and 35 s (bands at 89 k-points) on 16 vCPUs (AMD EPYC).", "Our DFT code, PBEsol+U DFPT permittivity and Born charges with their ground state (18 atoms, 60 k-points, further k-points of its own for the field's response, spin-polarised): 76 s on 16 vCPUs (AMD EPYC).", "phonopy, phonon spectrum and thermal properties from given force constants (9 atoms): 4 s on 4 vCPUs (Intel Xeon).", "phonopy, phonon density of states from given force constants (9 atoms): 2 s on 4 vCPUs (Intel Xeon).", "phonopy, phonon dispersion from given force constants (9 atoms): 2 s on 4 vCPUs (Intel Xeon).", "Together these used 67 vCPU-hours."]}}